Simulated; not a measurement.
{"formula": "C15H16AgN3O3S", "space_group": "P-1", "property": "spin–orbit splittings at the band edges", "method": {"name": "r²SCAN with spin–orbit coupling", "program": "dft", "known_error": "In our tests on 11 semiconductors with no atom heavier than tellurium, r²SCAN's split-off energies were typically 5% under the measured ones (in Carrier and Wei, arXiv:cond-mat/0403409), while its gaps are usually too narrow, and its spin splittings have had only one test against measurement (Sakano et al., arXiv:1205.3005)."}, "notes": ["The bands, and so the gap, were made self-consistent with spin–orbit coupling, with no atom moved.", "The crystal has an inversion, which with time reversal keeps every level twofold, so no band's spins are split.", "Coordinates of k are in the reciprocal axes of the conventional cell.", "The remaining notes are on the crystal's structure and ground state.", "r²SCAN+rVV10 puts Cu's and Ag's filled d levels too high, so such a compound's gap is typically 0.6 to 1.1 eV too narrow, and can close."], "values": {"r²SCAN_gap_without_the_coupling_eV": 2.91, "r²SCAN_gap_with_the_coupling_eV": 2.9, "valence_top_at": "near k = (0.38, 0.12, 0.5)", "conduction_bottom_at": "near k = (0.29, −0.38, 0.17)", "valence_spin_splitting_meV": 0, "valence_spin_splitting_coefficient_α_eV_Å": 0, "conduction_spin_splitting_meV": 0, "conduction_spin_splitting_coefficient_α_eV_Å": 0}, "structure": {"cell": {"a": 7.528, "b": 9.807, "c": 11.405, "alpha": 73.64, "beta": 75.05, "gamma": 74.55}, "sites": [["Ag", "2i", 0.1255, 0.4897, 0.0824], ["C", "2i", 0.0266, 0.2486, 0.827], ["C", "2i", 0.1262, 0.0987, 0.8085], ["C", "2i", 0.1592, 0.7571, 0.5368], ["C", "2i", 0.1682, 0.8305, 0.6218], ["C", "2i", 0.223, 0.6061, 0.5572], ["C", "2i", 0.2393, 0.7559, 0.7284], ["C", "2i", 0.2434, 0.1555, 0.1568], ["C", "2i", 0.2682, 0.3987, 0.4601], ["C", "2i", 0.273, 0.2548, 0.3109], ["C", "2i", 0.2928, 0.5289, 0.6649], ["C", "2i", 0.2999, 0.6053, 0.749], ["C", "2i", 0.3236, 0.0171, 0.2148], ["C", "2i", 0.3562, 0.1179, 0.375], ["C", "2i", 0.3823, -0.001, 0.3255], ["C", "2i", 0.4837, 0.3352, 0.8732], ["O", "2i", 0.0564, 0.2894, 0.915], ["O", "2i", 0.0823, 0.6744, 0.2448], ["O", "2i", 0.3361, 0.3001, 0.5394], ["N", "2i", 0.2108, 0.542, 0.4661], ["N", "2i", 0.2203, 0.2726, 0.2023], ["N", "2i", 0.2381, 0.3809, 0.3509], ["H", "2i", 0.0218, 0.0347, 0.8195], ["H", "2i", 0.1042, 0.8154, 0.4532], ["H", "2i", 0.1199, 0.9475, 0.6045], ["H", "2i", 0.1519, 0.6115, 0.3941], ["H", "2i", 0.2069, 0.1086, 0.7132], ["H", "2i", 0.2192, 0.0433, 0.8743], ["H", "2i", 0.1755, 0.4727, 0.2943], ["H", "2i", 0.1933, 0.1766, 0.0709], ["H", "2i", 0.2474, 0.8129, 0.795], ["H", "2i", 0.3388, 0.9261, 0.1743], ["H", "2i", 0.3396, 0.4127, 0.68], ["H", "2i", 0.3726, 0.2828, 0.874], ["H", "2i", 0.3979, 0.1092, 0.4609], ["H", "2i", 0.4475, 0.8924, 0.3736], ["H", "2i", 0.4062, 0.6671, 0.21], ["H", "2i", 0.4534, 0.7178, 0.0449], ["S", "2i", 0.3872, 0.5197, 0.8872]], "relaxed_in": "r²SCAN+rVV10", "starting_structure": "a measured one from the Crystallography Open Database"}, "ground_state": {"method": "r²SCAN+rVV10", "program": "dft", "energy_above_hull_meV_per_atom": 181, "magnetic_order": "none"}, "notes_on_the_results": {"notes": ["Without the coupling, neither edge is a threefold level that lies clear of the other bands, so no split-off energy is given."]}, "run_times": {"this_property": ["r²SCAN single point, 2 runs (78 atoms): 11 s (12 k-points) and 26 s (60 k-points) on 16 vCPUs (AMD EPYC).", "r²SCAN single point with band energies, 3 runs (78 atoms, 12 k-points): from 15 s (bands at 15 k-points) to 46 s (bands at 96 k-points) on 16 vCPUs (AMD EPYC), summing to 86 s.", "r²SCAN+SOC single point with band energies (78 atoms, 12 k-points, with a search for the band edges over many further k-points): 48 s on 16 vCPUs (AMD EPYC).", "Together these used 46 vCPU-minutes."]}}